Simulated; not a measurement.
{"formula": "BaAl2Te4", "space_group": "I422", "property": "Bader charges", "method": {"name": "r²SCAN+rVV10, with Bader's analysis of the density", "program": "our DFT code", "known_error": "In our tests on over 100 crystals, our DFT code's and VASP's mean charges of an element differed by 0.01 e in the median, and by about 0.3 e at most, in perchlorates, where our DFT code's match a calculation with all the electrons."}, "notes": ["A Bader charge is not an oxidation state: in a salt it's usually smaller, and in an alloy it also counts how the atoms share the space.", "Our own script averages the atoms' charges, and gives any maximum of the density on a bond between two like atoms of a non-metal or metalloid to those atoms.", "The values leave out spin–orbit coupling.", "The remaining notes are on the crystal's structure and ground state.", "The crystal lies 9 meV per atom above another structure of this formula, a measured one (COD 1536649) in space group P4/nbm.", "The gap in r²SCAN+rVV10 is typically 20 to 30% too narrow, by our tests.", "With spin–orbit coupling a gap in r²SCAN+rVV10 is usually too narrow, so it needn't be nearer the real one than the gap without."], "structure": {"cell": {"a": 8.564, "c": 6.699}, "sites": [["Ba", "2a", 0, 0, 0], ["Al", "4c", 0, 0.5, 0], ["Te", "8j", 0.1676, 0.6676, 0.25]], "relaxed_in": "r²SCAN+rVV10", "starting_structure": "a calculated one from the Materials Project"}, "values": {"mean_charges_e": {"Ba": 1.46, "Al": 2.0, "Te": -1.36}, "mean_basin_volumes_Å3": {"Ba": 29.4, "Al": 8.1, "Te": 48.9}}, "ground_state": {"method": "r²SCAN+rVV10", "program": "our DFT code", "energy_above_hull_meV_per_atom": 9, "magnetic_order": "none"}, "run_times": {"this_property": ["Our DFT code, r²SCAN+rVV10 single point with Bader charges (7 atoms, 192 k-points): 15 s on 4 vCPUs (AMD EPYC)."]}}